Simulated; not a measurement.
{"formula": "VAgSb", "space_group": "P4/nmm", "property": "plasma frequency and Fermi velocity", "method": {"name": "r²SCAN", "program": "The DFT code and BoltzTraP2 26.3.1", "known_error": "In our tests on 28 metals, its plasma frequencies missed the measured ones by 13% in the median and were mostly too high, most of all in the magnets Fe and FeSn, at 1.7 and 2.6 times the measured."}, "notes": ["BoltzTraP2 interpolated the bands from 6960 irreducible k-points. The sums over the Fermi surface are at 300 K, without spin–orbit coupling. The plasma frequency is Drude's, unscreened. All electrons are taken to have one mean free path λ, which isn't calculated. Correlations that make electrons heavier are left out.", "These are the figures of the magnetic order that is given, and can change much with that order.", "The remaining notes are on the crystal's structure and ground state.", "r²SCAN can give a metal moments that are too large, or that the real one lacks, and can choose the wrong order."], "structure": {"origin_choice": 2, "cell": {"a": 3.225, "c": 11.857}, "sites": [["V", "2c", 0.25, 0.25, 0.0534], ["Ag", "2c", 0.25, 0.25, 0.5701], ["Sb", "2c", 0.25, 0.25, 0.8079]], "relaxed_in": "r²SCAN", "starting_structure": "a calculated one from the Alexandria database"}, "values": {"plasma_frequency_eV": 3.48, "rms_fermi_velocity_1e5_m_per_s": 4.63, "resistivity_times_mean_free_path_1e-16_ohm_m2": 21.9, "lowest_plasma_frequency_eV": 0.85, "highest_plasma_frequency_eV": 4.22, "resistivity_times_mean_free_path_along_best_axis_1e-16_ohm_m2": 15.0, "resistivity_times_mean_free_path_along_worst_axis_1e-16_ohm_m2": 230}, "ground_state": {"method": "r²SCAN", "program": "dft", "energy_above_hull_meV_per_atom": 163, "magnetic_order": "antiferromagnetic"}, "notes_on_the_results": {"notes": ["The plasma frequency is 4.22 eV in the ab plane and 0.85 along c, with a root mean square of 3.48. On their own k-mesh, these sums have 0.44 states per eV and atom at the Fermi level.", "The resistivity times λ is 15.0 × 10⁻¹⁶ Ω m² in the ab plane and 230 along c, with a harmonic mean of 21.9."]}, "run_times": {"this_property": ["r²SCAN single point with band energies, 21 runs (6 atoms, 726 k-points, spin-polarised): from 12 s (bands at 168 k-points) to 60 s (bands at 870 k-points) on 16 vCPUs, summing to 13 min.", "BoltzTraP2, band interpolation and Boltzmann transport, 5 runs (6 atoms): from 11 s (6 bands, 396 irreducible k-points) to 63 s (8 bands, 2,610 irreducible k-points) on 4 vCPUs (Intel Xeon), summing to 2.0 min.", "BoltzTraP2, band interpolation and Boltzmann transport (6 atoms, 8 bands, 6,960 irreducible k-points): 4.9 min on 32 vCPUs (Intel Xeon).", "Together these used 6.1 vCPU-hours."]}}